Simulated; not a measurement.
{"material": "amorphous SiO₂/largely crystalline HfO₂ with an oxide layer of 75% V and 25% Be", "family": "dipole layers between amorphous silica and largely crystalline hafnia", "design": {"dopant": "Be", "codopant": "V", "share": 75}, "added_cations_1e14_per_cm2": {"Be": 1.81, "V": 5.44}, "method": "Learned potentials made this structure. NEP89 quenched the two films, and PET-MAD relaxed them, and then, with every mass set to 25 u, melted the middle of the stack at 5000 K, held it at 3200 K for 4.5 ps, cooled it to 1400 K in 9 ps and then to 100 K, and relaxed it. r²SCAN at 500 eV (PAW, Γ point, dipole correction) then relaxed it for up to 12 steps, towards 0.12 eV/Å. Atoms tagged 0 stayed where the potentials put them, and those tagged 2 moved as one body. The undoped stacks' and crystalline oxides' values were calculated beforehand in the DFT code, with the same PAW files. A threshold shift is the vacuum step of a blank, which is the same stack with a layer of HfO₂, less this stack's.", "check_against_measurements": "This method missed its check: for six elements, differences between mean shifts were 0.32 V off, where 0.25 was allowed and predicting no change gives 0.44. That supports a large change's direction, and not its size. The other quantities are unchecked. No measured shift was compared for Be. No measured shift was compared for V.", "limits": "There is no silicon channel, gate metal or fixed charge, and the layer was put at the interface by hand. The potentials have no explicit long-range electrostatics. PET-MAD's energies favour large dipoles more than r²SCAN's do, so it probably exaggerates differences between layers. The slab's free faces can set its gap. The melt's height is fixed by an assumed volume for each oxide, which the added thickness mostly repeats.", "note": "This is one small glass. Its step scatters from glass to glass by 0.6 to 1.2 V, depending on the layer, so only the mean of many is a prediction. A state's shares are as the DFT code divides it among the atoms, and another division would give other shares.", "zero_of_the_shifts": "The blank only adds HfO₂ to HfO₂, which should shift nothing, yet its vacuum step lies 0.26 ± 0.05 V from that of the stack with no layer, for an unknown cause. So the zero of these shifts is unsure by about that much, and those from the blank were mostly more negative than the measured ones.", "threshold_shift_of_all_cells_V": {"mean": 0.0, "standard_error": 0.072, "cells": 127, "mean_from_the_stack_with_no_layer": 0.265}, "r2SCAN": {"vacuum_step_hafnia_less_silica_eV": -1.591, "slab_gap_eV": 2.453, "highest_filled_state_shares": {"O": 0.95, "Si": 0.01, "Hf": 0.04, "V": 0.01, "Be": 0.0}, "lowest_empty_state_shares": {"O": 0.27, "Si": 0.0, "Hf": 0.04, "V": 0.68, "Be": 0.0}, "threshold_shift_V": 0.675, "largest_force_left_eV_per_angstrom": 0.084, "dopants": {"Be": {"effective_coordination_number": 3.44, "oxygen_bond_angstrom": 1.587, "share_of_its_oxygens_on_Si": 0.0, "share_of_its_oxygens_on_Hf": 0.86}, "V": {"effective_coordination_number": 3.95, "oxygen_bond_angstrom": 1.73, "share_of_its_oxygens_on_Si": 0.16, "share_of_its_oxygens_on_Hf": 0.8}}, "Si_O_Si_bridges": 46, "oxygens_on_one_Si": 5, "O_O_bonds": 0}, "structure_from_the_learned_potentials": {"cell_angstrom": [10.5, 10.5, 30.0], "elements": "O O O O O O O O O O Si O O Si O Si O Si Si Si O O Si O Si Si O O O O O O O O O Si Si Si Si O O O O Si Si Si Si O O O O O O Si O Si Si Si O Si Si O O O Si O O O O O O O O O Hf O O Hf O O O O Hf Hf O Hf Hf O O O O O O O Hf Hf Hf O O O Hf O O O O Hf O O O O O Hf Hf O O O O Hf O O O Hf Hf O O Hf Hf O O O Hf O Hf O O Hf Hf O Hf O Hf O O O V Be O O O O O O O Be V V O O O O O O O V V O O V O", "tags": "1111110101100110011011001100011111101000000011001010110101000101010000002122121222221111211211111221122111122212122222112121221122222111112122111111111111111111111111111", "positions_angstrom": [[1.93, 4.853, 12.144], [4.125, 6.381, 12.882], [9.614, 10.176, 11.049], [1.456, 0.38, 9.961], [10.083, 4.608, 10.991], [8.706, 2.333, 14.988], [4.453, 9.65, 6.966], [10.025, 0.7, 13.433], [8.537, 1.467, 6.518], [8.825, 6.854, 11.077], [3.504, 5.217, 11.876], [7.376, 3.233, 5.205], [0.946, 4.693, 7.207], [4.045, 2.309, 12.416], [5.85, 10.437, 10.663], [6.876, 3.673, 9.128], [5.668, 2.308, 6.73], [6.009, 0.058, 12.258], [1.844, 1.899, 10.336], [7.638, 4.477, 6.246], [7.563, 4.678, 10.185], [6.952, 2.127, 9.644], [7.037, 1.801, 5.99], [3.736, 7.984, 9.025], [10.091, 2.134, 14.222], [10.453, 10.296, 9.702], [4.227, 7.091, 6.619], [0.634, 2.072, 6.798], [2.06, 8.692, 7.1], [9.284, 8.566, 13.056], [4.333, 3.898, 12.349], [3.781, 5.669, 10.348], [7.568, 0.044, 12.669], [0.89, 2.43, 11.507], [8.834, 5.86, 13.564], [10.15, 5.696, 7.23], [8.504, 7.182, 12.643], [1.544, 3.213, 7.536], [5.978, 0.838, 9.377], [6.539, 0.26, 5.613], [0.088, 8.867, 8.932], [5.784, 6.479, 8.595], [7.687, 3.846, 7.744], [4.573, 2.698, 7.856], [5.351, 7.716, 12.736], [4.701, 6.915, 9.768], [0.469, 8.68, 7.35], [9.09, 5.178, 6.105], [5.323, 7.596, 11.057], [5.279, 3.87, 8.77], [5.186, 7.639, 14.514], [10.352, 9.984, 6.574], [3.311, 1.91, 11.032], [9.126, 10.127, 12.59], [9.738, 0.863, 8.705], [0.578, 3.924, 12.027], [5.798, 6.813, 6.988], [8.987, 5.492, 10.226], [4.536, 1.378, 8.812], [9.944, 0.983, 7.104], [3.575, 8.362, 7.436], [6.94, 7.387, 12.848], [6.461, 5.6, 6.159], [3.096, 1.941, 13.709], [6.073, 9.755, 6.829], [5.128, 9.36, 12.854], [9.519, 5.755, 8.724], [6.605, 8.215, 6.677], [3.15, 3.108, 7.195], [6.627, 10.364, 8.245], [1.504, 2.949, 9.124], [10.481, 7.232, 6.833], [4.605, 1.281, 22.978], [2.296, 6.688, 14.945], [1.102, 8.002, 24.368], [1.1, 9.256, 22.784], [3.242, 1.414, 16.538], [6.351, 5.418, 23.267], [6.329, 10.462, 21.039], [1.105, 6.531, 22.98], [6.351, 4.043, 24.737], [8.099, 9.258, 22.785], [9.852, 5.419, 23.267], [4.604, 2.75, 24.369], [8.244, 4.505, 16.324], [1.167, 3.777, 20.715], [4.239, 5.883, 15.093], [9.705, 5.096, 20.992], [8.102, 6.534, 22.977], [9.439, 0.613, 16.978], [2.856, 2.896, 20.327], [1.105, 4.005, 22.788], [6.193, 7.952, 20.309], [5.023, 6.522, 16.757], [8.825, 9.244, 16.985], [1.3, 9.562, 20.593], [8.491, 2.312, 16.952], [2.854, 1.603, 24.795], [2.852, 4.044, 24.746], [2.843, 8.086, 20.942], [8.074, 3.948, 20.405], [9.847, 1.604, 24.795], [2.854, 6.854, 24.795], [9.036, 7.416, 20.663], [6.092, 4.977, 14.57], [5.875, 6.772, 18.579], [4.06, 8.268, 18.754], [6.352, 9.294, 24.743], [8.103, 1.286, 22.969], [4.602, 6.533, 22.976], [2.395, 9.134, 16.144], [9.85, 0.168, 23.268], [4.417, 4.118, 20.68], [6.351, 6.852, 24.794], [9.852, 6.854, 24.793], [4.608, 9.257, 22.782], [4.599, 4.006, 22.786], [2.852, 0.168, 23.267], [1.848, 10.187, 18.808], [10.139, 2.552, 20.678], [1.101, 1.281, 22.984], [4.524, 9.278, 20.591], [4.604, 8.002, 24.367], [9.842, 10.423, 21.082], [2.852, 9.295, 24.736], [8.102, 2.752, 24.364], [3.39, 10.109, 17.584], [4.351, 5.551, 19.242], [8.102, 4.01, 22.782], [6.357, 1.601, 24.792], [8.101, 8.003, 24.368], [9.851, 4.046, 24.739], [6.354, 0.166, 23.267], [2.94, 0.062, 21.202], [8.527, 9.581, 18.929], [2.661, 6.71, 19.494], [7.908, 9.031, 20.655], [7.559, 6.922, 15.576], [1.102, 2.754, 24.372], [5.01, 9.622, 16.339], [2.853, 5.416, 23.272], [9.847, 9.295, 24.74], [0.764, 7.803, 19.614], [6.36, 4.784, 21.186], [6.278, 1.292, 19.342], [8.442, 5.005, 17.838], [10.37, 3.529, 13.42], [7.229, 5.309, 18.849], [6.917, 8.212, 17.515], [5.407, 1.508, 12.672], [7.456, 9.484, 15.422], [4.852, 0.211, 19.052], [2.802, 5.33, 21.21], [9.316, 1.317, 20.557], [2.62, 2.409, 15.316], [7.694, 5.455, 14.931], [6.826, 1.453, 17.724], [7.846, 1.819, 20.197], [10.359, 8.143, 16.279], [1.074, 5.293, 19.379], [9.396, 6.331, 18.179], [8.94, 3.585, 18.477], [3.215, 3.984, 15.474], [10.096, 6.481, 19.668], [6.145, 8.509, 15.881], [2.068, 6.847, 17.518], [5.549, 2.746, 19.605], [1.557, 7.658, 16.155], [0.875, 2.156, 15.295]]}, "structure_after_r2SCAN": {"cell_angstrom": [10.5, 10.5, 30.0], "elements": "O O O O O O O O O O Si O O Si O Si O Si Si Si O O Si O Si Si O O O O O O O O O Si Si Si Si O O O O Si Si Si Si O O O O O O Si O Si Si Si O Si Si O O O Si O O O O O O O O O Hf O O Hf O O O O Hf Hf O Hf Hf O O O O O O O Hf Hf Hf O O O Hf O O O O Hf O O O O O Hf Hf O O O O Hf O O O Hf Hf O O Hf Hf O O O Hf O Hf O O Hf Hf O Hf O Hf O O O V Be O O O O O O O Be V V O O O O O O O V V O O V O", "tags": "1111110101100110011011001100011111101000000011001010110101000101010000002122121222221111211211111221122111122212122222112121221122222111112122111111111111111111111111111", "positions_angstrom": [[1.898, 4.837, 12.181], [4.0, 6.438, 12.9], [9.597, 10.182, 11.07], [1.435, 0.383, 9.991], [10.074, 4.674, 11.011], [8.637, 2.442, 15.08], [4.453, 9.65, 6.966], [9.894, 0.738, 13.485], [8.537, 1.467, 6.518], [8.716, 6.852, 11.12], [3.456, 5.237, 11.885], [7.376, 3.233, 5.205], [0.946, 4.693, 7.207], [4.007, 2.35, 12.441], [5.821, 10.439, 10.66], [6.876, 3.673, 9.128], [5.668, 2.308, 6.73], [5.943, 0.075, 12.252], [1.803, 1.911, 10.352], [7.638, 4.477, 6.246], [7.558, 4.675, 10.187], [6.952, 2.126, 9.647], [7.037, 1.801, 5.99], [3.736, 7.984, 9.025], [9.983, 2.18, 14.262], [10.437, 10.293, 9.712], [4.227, 7.091, 6.619], [0.634, 2.072, 6.798], [2.06, 8.692, 7.1], [9.197, 8.577, 13.077], [4.314, 3.936, 12.357], [3.749, 5.676, 10.357], [7.497, 0.04, 12.668], [0.82, 2.443, 11.498], [8.672, 5.903, 13.661], [10.15, 5.696, 7.23], [8.389, 7.198, 12.685], [1.544, 3.213, 7.536], [5.978, 0.838, 9.377], [6.539, 0.26, 5.613], [0.088, 8.867, 8.932], [5.784, 6.479, 8.595], [7.687, 3.846, 7.744], [4.573, 2.698, 7.856], [5.245, 7.75, 12.75], [4.688, 6.908, 9.769], [0.469, 8.68, 7.35], [9.09, 5.178, 6.105], [5.293, 7.582, 11.074], [5.279, 3.87, 8.77], [5.005, 7.728, 14.553], [10.352, 9.984, 6.574], [3.262, 1.943, 11.067], [9.059, 10.14, 12.6], [9.738, 0.863, 8.705], [0.529, 3.931, 12.042], [5.798, 6.813, 6.988], [8.961, 5.518, 10.23], [4.536, 1.378, 8.812], [9.944, 0.983, 7.104], [3.575, 8.362, 7.436], [6.829, 7.429, 12.933], [6.461, 5.6, 6.159], [3.081, 2.009, 13.763], [6.073, 9.755, 6.829], [5.028, 9.394, 12.837], [9.519, 5.755, 8.724], [6.605, 8.215, 6.677], [3.15, 3.108, 7.195], [6.627, 10.364, 8.245], [1.504, 2.949, 9.124], [10.481, 7.232, 6.833], [4.287, 1.387, 23.108], [2.066, 6.819, 15.054], [0.784, 8.108, 24.498], [0.782, 9.362, 22.915], [3.114, 1.519, 16.618], [6.033, 5.524, 23.397], [6.006, 10.587, 21.169], [0.787, 6.636, 23.11], [6.033, 4.149, 24.868], [7.781, 9.364, 22.915], [9.534, 5.525, 23.398], [4.286, 2.856, 24.499], [7.937, 4.589, 16.43], [0.854, 3.9, 20.838], [3.998, 6.01, 15.141], [9.408, 5.22, 21.115], [7.784, 6.639, 23.108], [9.148, 0.718, 17.11], [2.541, 3.022, 20.453], [0.787, 4.111, 22.918], [5.872, 8.075, 20.409], [4.744, 6.627, 16.825], [8.539, 9.354, 17.124], [0.997, 9.69, 20.708], [8.232, 2.431, 17.029], [2.536, 1.709, 24.925], [2.534, 4.15, 24.876], [2.533, 8.213, 21.046], [7.766, 4.054, 20.529], [9.529, 1.71, 24.925], [2.536, 6.96, 24.926], [8.62, 7.484, 20.691], [5.872, 5.091, 14.638], [5.566, 6.882, 18.684], [3.765, 8.374, 18.857], [6.034, 9.4, 24.873], [7.785, 1.392, 23.099], [4.284, 6.639, 23.106], [2.089, 9.289, 16.229], [9.532, 0.274, 23.398], [4.101, 4.238, 20.799], [6.033, 6.958, 24.925], [9.534, 6.96, 24.924], [4.29, 9.363, 22.913], [4.281, 4.112, 22.917], [2.534, 0.274, 23.398], [1.588, 10.278, 18.924], [9.809, 2.677, 20.83], [0.783, 1.387, 23.115], [4.218, 9.399, 20.702], [4.286, 8.108, 24.497], [9.516, 10.535, 21.202], [2.534, 9.401, 24.867], [7.784, 2.858, 24.494], [3.119, 10.209, 17.686], [4.039, 5.674, 19.363], [7.784, 4.116, 22.912], [6.039, 1.707, 24.922], [7.783, 8.109, 24.499], [9.533, 4.152, 24.869], [6.036, 0.272, 23.397], [2.63, 0.181, 21.332], [8.143, 9.746, 19.05], [2.343, 6.831, 19.607], [7.585, 9.149, 20.781], [7.337, 7.015, 15.642], [0.784, 2.86, 24.502], [4.737, 9.632, 16.457], [2.535, 5.522, 23.402], [9.529, 9.401, 24.87], [0.423, 7.911, 19.78], [6.048, 4.886, 21.308], [5.985, 1.401, 19.453], [8.129, 5.076, 17.95], [10.282, 3.544, 13.415], [6.924, 5.411, 18.96], [6.67, 8.263, 17.605], [5.365, 1.533, 12.67], [7.197, 9.598, 15.548], [4.562, 0.314, 19.158], [2.484, 5.448, 21.337], [8.989, 1.436, 20.697], [2.526, 2.475, 15.347], [7.474, 5.541, 15.0], [6.546, 1.609, 17.846], [7.523, 1.94, 20.35], [10.077, 8.274, 16.383], [0.767, 5.405, 19.485], [9.121, 6.393, 18.259], [8.632, 3.666, 18.592], [3.04, 4.077, 15.499], [9.77, 6.579, 19.765], [5.906, 8.571, 15.963], [1.747, 7.025, 17.639], [5.223, 2.834, 19.742], [1.278, 7.802, 16.24], [0.801, 2.18, 15.292]]}, "run_times": ["melt and quench of 2 cells with the learned potential PET-MAD, 64 runs (169 atoms): 3,076 to 5,686 s each on 4 vCPUs (AMD EPYC, Intel Xeon).", "r²SCAN relaxation, 127 runs (169 atoms): 107 to 1,197 s each on 16 vCPUs (AMD EPYC, Intel Xeon).", "HSE06 single point, 4 runs (169 atoms): 589 to 665 s each on 16 vCPUs (AMD EPYC)."]}